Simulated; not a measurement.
{"series": "Capture at the (+2/+1) level of v_As in zinc-blende GaAs, alone and with a neighbouring defect", "what_changes": "the neighbour", "about": "These values are gathered from the members' own records, and the series may have further members that aren't given here. A pair of members is compared in the methods that have both. The methods disagree on it if two put it in opposite orders, each by more than any stated margin, and it's otherwise too close to tell if one is within that margin. Signs are counted likewise. A percentage is null where the mean size is within the margin. Agreement between methods doesn't show that they're right.", "quantities": [{"quantity": "the level above the valence band, in eV", "methods_and_checks": ["DFT, in supercells of 120 to 224 sites, with the screened hybrid HSE06, r²SCAN with 1/ε∞ of exact exchange (DD-r²SCAN), the middle-range hybrid HISS and plain r²SCAN. Each has its own band edges and its own curves, along the line between the two charges' minima. A small v is a vacancy. HSE06's levels passed their lab check, missing 55 measured ones, mostly in Si, Ge and GaN, by 0.13 eV on average (10% of the gap), while HISS's and r²SCAN's failed it. HSE06's differences within a host missed by 0.14 eV, nearly their own mean size, its only three in oxides were about 0.4 eV too shallow, and no gate oxide or silicon nitride was checked."], "members": [{"member": "v_As–H_i", "note": "+1 is never the stable charge. Its own record has further notes.", "HSE06": 0.8, "DD-r²SCAN": 0.74, "HISS": 1.0}, {"member": "Be_Ga–v_As", "note": "+1 is never the stable charge. Its own record has further notes.", "HSE06": 0.53, "HISS": 0.74, "r²SCAN": 0.23}, {"member": "C_As–v_As", "note": "+1 is never the stable charge. Its own record has further notes.", "HISS": 0.67, "r²SCAN": 0.19}, {"member": "O_As–v_As", "note": "+1 is never the stable charge. Its own record has further notes.", "HSE06": 0.44, "HISS": 0.71, "r²SCAN": 0.16}, {"member": "Mg_Ga–v_As", "note": "+1 is never the stable charge. Its own record has further notes.", "HSE06": 0.32, "DD-r²SCAN": 0.29, "r²SCAN": 0.04}, {"member": "Si_As–v_As", "note": "+1 is never the stable charge. Its own record has further notes.", "HISS": 0.65, "r²SCAN": 0.18}, {"member": "Si_Ga–v_As", "note": "+1 is never the stable charge. Its own record has further notes.", "HSE06": 0.65, "DD-r²SCAN": 0.63, "HISS": 0.98, "r²SCAN": 0.37}, {"member": "S_As–v_As", "note": "+1 is never the stable charge. Its own record has further notes.", "HSE06": 0.57}, {"member": "Zn_Ga–v_As", "note": "+1 is never the stable charge. Its own record has further notes.", "HISS": 0.71, "r²SCAN": 0.23}, {"member": "Se_As–v_As", "note": "+1 is never the stable charge. Its own record has further notes.", "HSE06": 0.59, "r²SCAN": 0.32}, {"member": "Sn_Ga–v_As", "note": "+1 is never the stable charge. Its own record has further notes.", "HSE06": 0.72, "DD-r²SCAN": 0.67, "HISS": 0.96, "r²SCAN": 0.44}, {"member": "Te_As–v_As", "note": "+1 is never the stable charge. Its own record has further notes.", "HSE06": 0.65, "DD-r²SCAN": 0.61, "HISS": 0.88}]}, {"quantity": "the mean of the two charges' relaxation energies, in eV", "methods_and_checks": ["DFT, in supercells of 120 to 224 sites, with the screened hybrid HSE06, r²SCAN with 1/ε∞ of exact exchange (DD-r²SCAN), the middle-range hybrid HISS and plain r²SCAN. Each has its own band edges and its own curves, along the line between the two charges' minima. A small v is a vacancy. These missed their lab check: 20 in HSE06, mostly in GaN, were too large by 0.17 eV on average (53% of their mean), as an offset and not a factor, though changes within a host were good to 28%."], "members": [{"member": "v_As–H_i", "note": "+1 is never the stable charge. Its own record has further notes."}, {"member": "Be_Ga–v_As", "note": "+1 is never the stable charge. Its own record has further notes."}, {"member": "C_As–v_As", "note": "+1 is never the stable charge. Its own record has further notes."}, {"member": "O_As–v_As", "note": "+1 is never the stable charge. Its own record has further notes."}, {"member": "Mg_Ga–v_As", "note": "+1 is never the stable charge. Its own record has further notes."}, {"member": "Si_As–v_As", "note": "+1 is never the stable charge. Its own record has further notes."}, {"member": "Si_Ga–v_As", "note": "+1 is never the stable charge. Its own record has further notes."}, {"member": "S_As–v_As", "note": "+1 is never the stable charge. Its own record has further notes."}, {"member": "Zn_Ga–v_As", "note": "+1 is never the stable charge. Its own record has further notes."}, {"member": "Se_As–v_As", "note": "+1 is never the stable charge. Its own record has further notes."}, {"member": "Sn_Ga–v_As", "note": "+1 is never the stable charge. Its own record has further notes."}, {"member": "Te_As–v_As", "note": "+1 is never the stable charge. Its own record has further notes."}]}, {"quantity": "the classical barrier to capturing an electron, in eV, where the level is in the gap and the curves give one under 2.5", "methods_and_checks": ["DFT, in supercells of 120 to 224 sites, with the screened hybrid HSE06, r²SCAN with 1/ε∞ of exact exchange (DD-r²SCAN), the middle-range hybrid HISS and plain r²SCAN. Each has its own band edges and its own curves, along the line between the two charges' minima. A small v is a vacancy. These missed their lab check: half of 16 in HSE06 were 0.12 to 2.3 eV where the measured activation energy is under 0.09, so a high one doesn't show that the real capture is slow."], "members": [{"member": "v_As–H_i", "note": "+1 is never the stable charge. Its own record has further notes.", "r²SCAN": 0.01}, {"member": "Be_Ga–v_As", "note": "+1 is never the stable charge. Its own record has further notes. HSE06's is 0.2 to 1.3, by where the extension begins. In HSE06 the range of the electron's barrier includes an extension from a point at which two orbitals seem to mix, which tends to be too high."}, {"member": "C_As–v_As", "note": "+1 is never the stable charge. Its own record has further notes. HSE06's is not found, as the level stops moving."}, {"member": "O_As–v_As", "note": "+1 is never the stable charge. Its own record has further notes. HSE06's is 0.3 to 0.9, by where the extension begins."}, {"member": "Mg_Ga–v_As", "note": "+1 is never the stable charge. Its own record has further notes. HSE06's is 0.2 to 0.9, by where the extension begins. In HSE06 the range of the electron's barrier includes an extension from a point at which two orbitals seem to mix, which tends to be too high."}, {"member": "Si_As–v_As", "note": "+1 is never the stable charge. Its own record has further notes. HSE06's is not found, as the level stops moving."}, {"member": "Si_Ga–v_As", "note": "+1 is never the stable charge. Its own record has further notes. HSE06's is not found, as the level stops moving."}, {"member": "S_As–v_As", "note": "+1 is never the stable charge. Its own record has further notes. HSE06's is 0.0 to 0.1, by where the extension begins. DD-r²SCAN's and r²SCAN's rest on an extended curve. In HSE06 the range of the electron's barrier includes an extension from a point at which two orbitals seem to mix, which tends to be too high.", "DD-r²SCAN": 0.01, "r²SCAN": 0.0}, {"member": "Zn_Ga–v_As", "note": "+1 is never the stable charge. Its own record has further notes. HSE06's is not found, as the level stops moving."}, {"member": "Se_As–v_As", "note": "+1 is never the stable charge. Its own record has further notes. HSE06's, DD-r²SCAN's and r²SCAN's rest on an extended curve.", "HSE06": 0.02, "DD-r²SCAN": 0.04, "r²SCAN": 0.0}, {"member": "Sn_Ga–v_As", "note": "+1 is never the stable charge. Its own record has further notes. HSE06's, DD-r²SCAN's and r²SCAN's rest on an extended curve.", "HSE06": 0.01, "DD-r²SCAN": 0.02, "r²SCAN": 0.0}, {"member": "Te_As–v_As", "note": "+1 is never the stable charge. Its own record has further notes. HSE06's is not found, as the level stops moving. DD-r²SCAN's and r²SCAN's rest on an extended curve.", "DD-r²SCAN": 0.08, "r²SCAN": 0.02}]}, {"quantity": "the classical barrier to capturing a hole, in eV, where the level is in the gap and the curves give one under 2.5", "methods_and_checks": ["DFT, in supercells of 120 to 224 sites, with the screened hybrid HSE06, r²SCAN with 1/ε∞ of exact exchange (DD-r²SCAN), the middle-range hybrid HISS and plain r²SCAN. Each has its own band edges and its own curves, along the line between the two charges' minima. A small v is a vacancy. These missed their lab check: half of 16 in HSE06 were 0.12 to 2.3 eV where the measured activation energy is under 0.09, so a high one doesn't show that the real capture is slow."], "members": [{"member": "v_As–H_i", "note": "+1 is never the stable charge. Its own record has further notes. DD-r²SCAN's rests on an extended curve.", "HSE06": 0.04, "DD-r²SCAN": 0.02, "HISS": 0.09, "r²SCAN": 0.0}, {"member": "Be_Ga–v_As", "note": "+1 is never the stable charge. Its own record has further notes. HSE06's rests on an extended curve.", "HSE06": 0.0, "DD-r²SCAN": 0.0, "HISS": 0.03, "r²SCAN": 0.02}, {"member": "C_As–v_As", "note": "+1 is never the stable charge. Its own record has further notes. HISS's rests on an extended curve.", "HSE06": 0.0, "DD-r²SCAN": 0.01, "HISS": 0.0, "r²SCAN": 0.04}, {"member": "O_As–v_As", "note": "+1 is never the stable charge. Its own record has further notes. HISS's rests on an extended curve.", "HSE06": 0.01, "DD-r²SCAN": 0.01, "HISS": 0.01, "r²SCAN": 0.06}, {"member": "Mg_Ga–v_As", "note": "+1 is never the stable charge. Its own record has further notes. HISS's rests on an extended curve.", "HSE06": 0.02, "DD-r²SCAN": 0.02, "HISS": 0.0}, {"member": "Si_As–v_As", "note": "+1 is never the stable charge. Its own record has further notes. HISS's rests on an extended curve.", "HSE06": 0.01, "DD-r²SCAN": 0.01, "HISS": 0.0, "r²SCAN": 0.05}, {"member": "Si_Ga–v_As", "note": "+1 is never the stable charge. Its own record has further notes.", "HSE06": 0.05, "DD-r²SCAN": 0.05, "HISS": 0.03, "r²SCAN": 0.06}, {"member": "S_As–v_As", "note": "+1 is never the stable charge. Its own record has further notes.", "HSE06": 0.0, "DD-r²SCAN": 0.01, "r²SCAN": 0.07}, {"member": "Zn_Ga–v_As", "note": "+1 is never the stable charge. Its own record has further notes. HISS's rests on an extended curve.", "HSE06": 0.0, "DD-r²SCAN": 0.0, "HISS": 0.0, "r²SCAN": 0.03}, {"member": "Se_As–v_As", "note": "+1 is never the stable charge. Its own record has further notes.", "HSE06": 0.0, "DD-r²SCAN": 0.0, "r²SCAN": 0.04}, {"member": "Sn_Ga–v_As", "note": "+1 is never the stable charge. Its own record has further notes.", "r²SCAN": 0.02}, {"member": "Te_As–v_As", "note": "+1 is never the stable charge. Its own record has further notes.", "HSE06": 0.05, "DD-r²SCAN": 0.03, "r²SCAN": 0.0}]}]}